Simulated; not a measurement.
{"formula": "Ru2NbGa", "space_group": "Fm-3m", "property": "orbital make-up of the electronic states", "method": {"name": "r²SCAN, with Löwdin's projections of the states", "program": "our DFT code", "known_error": "In our tests on 61 crystals, our DFT code and VASP agreed within 0.05 eV on a centre and 1 point on a share nine times in ten, but another choice of orbitals often changes a share by 10 to 60% of itself, and typically moves a centre by 0.1 eV, or by 0.3 for an early metal's d and 0.7 for a metal's p."}, "notes": ["Our DFT code projects the states on free atoms' orbitals, made orthogonal by Löwdin's method, and our own script averages over energy, so counts and shares are approximate.", "A shell's centre is the mean energy of the middle 80% of its filled states, over all its element's atoms, and its marks are the means around their 10% and 90% points. Its count includes its share of the bonds, so a formally empty shell has one too.", "Energies are from the Fermi level, and states are counted down to −12 eV, or −17 for Nb 4d, Ga 4s and Ga 4p. A shell may have gaps between its marks, so its centre is a mean and needn't be a level. Weight in a distant band can pull a mark far out, and the centre too.", "Densities of states are of both spins, and are converged to about 5%, except beside narrow peaks and in dips. Those at the Fermi level are averaged over about 0.1 eV, so beside a steep edge they take in its tail.", "The rest of the states lies in shells that aren't named, such as most elements' outer s, or in no orbital, as between the atoms. Most metals' empty p shells aren't projected on, so their neighbours' counts and shares take in part of that weight."], "values": {"filled_shells": {"Ru 4d": {"electrons_per_atom": 7.4, "centre_eV": -3.03, "lower_mark_eV": -5.1, "upper_mark_eV": -1.3}, "Nb 4d": {"electrons_per_atom": 3.9, "centre_eV": -3.71, "lower_mark_eV": -6.1, "upper_mark_eV": -1.9}, "Ga 4s": {"electrons_per_atom": 1.1, "centre_eV": -7.79, "lower_mark_eV": -9.1, "upper_mark_eV": -2.1}, "Ga 4p": {"electrons_per_atom": 2.2, "centre_eV": -4.1, "lower_mark_eV": -5.9, "upper_mark_eV": -1.6}}, "states_at_the_fermi_level_per_eV_per_atom": 0.043, "mean_states_per_eV_per_atom_in_ranges_from_the_fermi_level": {"−1.5 to 0 eV": 0.47, "−0.3 to 0 eV": 0.037, "0 to 0.3 eV": 0.053, "0 to 1.5 eV": 0.86}, "shares_at_the_fermi_level_percent": {"Nb 4d": 59, "Ru 4d": 33, "Ga 4p": 4, "the rest": 4}, "states_at_the_fermi_level_per_eV_per_atom_of_its_element": {"Ru 4d": 0.028, "Nb 4d": 0.1, "Ga 4s": 0.0, "Ga 4p": 0.007}}, "structure": {"cell": {"a": 6.157}, "sites": [["Ru", "8c", 0.25, 0.25, 0.25], ["Nb", "4a", 0, 0, 0], ["Ga", "4b", 0.5, 0.5, 0.5]], "relaxed_in": "r²SCAN", "starting_structure": "a calculated one from the Open Quantum Materials Database"}, "ground_state": {"method": "r²SCAN", "program": "our DFT code", "energy_above_hull_meV_per_atom": 0, "magnetic_order": "none"}, "notes_on_the_results": {"notes": ["Within 1.5 eV of the Fermi level the density of states, per eV and atom and averaged over about 0.1 eV, is highest (1.92) at +0.95 eV. Within 1.5 eV of the Fermi level it is lowest (0.035) at −0.10 eV."]}, "run_times": {"this_property": ["Our DFT code, r²SCAN single point with density of states (4 atoms, 10×10×10 k-mesh, 19×19×19 k-mesh for the density of states): 11 s on 4 vCPUs (AMD EPYC)."]}}